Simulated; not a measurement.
{"formula": "Rb4U3SnS12", "space_group": "Im-3m", "property": "orbital make-up of the electronic states", "method": {"name": "r²SCAN+rVV10, with Löwdin's projections of the states", "program": "our DFT code", "known_error": "In our tests on 61 crystals, our DFT code and VASP agreed within 0.05 eV on a centre and 1 point on a share nine times in ten, but another choice of orbitals often changes a share by 10 to 60% of itself, and typically moves a centre by 0.1 eV, or by 0.3 for an early metal's d and 0.7 for a metal's p."}, "notes": ["Our DFT code projects the states on free atoms' orbitals, made orthogonal by Löwdin's method, and our own script averages over energy, so counts and shares are approximate.", "A shell's centre is the mean energy of the middle 80% of its filled states, over all its element's atoms, and its marks are the means around their 10% and 90% points. Its count includes its share of the bonds, so a formally empty shell has one too.", "Energies are from the valence-band top, and states are counted down to −12 eV, or −17 for Rb 4p, U 6d, Sn 5s, Sn 5p and S 3p. A shell may have gaps between its marks, so its centre is a mean and needn't be a level. Weight in a distant band can pull a mark far out, and the centre too.", "In reality the 5f states of U are much changed by spin–orbit coupling and by correlation, which are left out, so their figures are only a rough guide.", "The shares of the highest filled and the lowest empty state are means over any states that are degenerate with them. Those within 0.3 eV can differ, since a flatter band nearby can outweigh that state.", "The rest of the states lies in shells that aren't named, such as most elements' outer s, or in no orbital, as between the atoms. Most metals' empty p shells aren't projected on, so their neighbours' counts and shares take in part of that weight.", "The d shell of U is wide enough to take in part of the neighbours' states, so its weight in the filled states can be too high.", "These states are calculated without spin–orbit coupling, which would split Rb 4p and Sn 5p.", "The remaining notes are on the crystal's structure and ground state.", "The ground state's two gaps alone don't show whether spin–orbit coupling has inverted the bands.", "With spin–orbit coupling a gap in r²SCAN+rVV10 is usually too narrow, unless the bands are inverted, so it needn't be nearer the real one than the gap without."], "caution": "The crystal's structure or ground state is in some doubt; see the notes after the results.", "structure": {"cell": {"a": 10.31}, "sites": [["Rb", "8c", 0.25, 0.25, 0.25], ["U", "6b", 0, 0.5, 0.5], ["Sn", "2a", 0, 0, 0], ["S", "12d", 0.25, 0, 0.5], ["S", "12e", 0.2615, 0, 0]], "relaxed_in": "r²SCAN+rVV10", "starting_structure": "a calculated one from the Alexandria database"}, "values": {"filled_shells": {"Rb 4p": {"electrons_per_atom": 6.0, "centre_eV": -10.37, "lower_mark_eV": -10.4, "upper_mark_eV": -10.3}, "U 6d": {"electrons_per_atom": 3.0, "centre_eV": null, "lower_mark_eV": null, "upper_mark_eV": -2.2}, "U 5f": {"electrons_per_atom": 2.8, "centre_eV": -1.73, "lower_mark_eV": -2.8, "upper_mark_eV": -0.3}, "Sn 5s": {"electrons_per_atom": 1.6, "centre_eV": -5.86, "lower_mark_eV": -11.8, "upper_mark_eV": 0.0}, "Sn 5p": {"electrons_per_atom": 1.8, "centre_eV": null, "lower_mark_eV": null, "upper_mark_eV": -2.8}, "S 3p": {"electrons_per_atom": 4.4, "centre_eV": -2.31, "lower_mark_eV": -3.9, "upper_mark_eV": -0.9}}, "shares_within_0.3_eV_of_the_valence_band_top_percent": {"U 5f": 46, "S 3p": 26, "Sn 5s": 16, "U 6d": 3, "the rest": 8}, "shares_within_0.3_eV_of_the_conduction_band_bottom_percent": {"U 5f": 95, "S 3p": 3, "U 6d": 1, "the rest": 1}, "shares_of_the_highest_filled_state_percent": {"U 5f": 61, "Sn 5s": 14, "S 3p": 14, "U 6d": 3, "the rest": 7}, "shares_of_the_lowest_empty_state_percent": {"U 5f": 98, "the rest": 2}}, "ground_state": {"method": "r²SCAN+rVV10", "program": "our DFT code", "energy_above_hull_meV_per_atom": 84, "magnetic_order": "none"}, "notes_on_the_results": {"notes": ["Part of U 6d lies far down, among the s bands, which pull its lower mark down to −12.4 eV, and can pull its centre too, which comes out at −4.95 eV, so neither is given as a value.", "Part of Sn 5p lies far down, among the s bands, which pull its lower mark down to −12.2 eV, and can pull its centre too, which comes out at −5.60 eV, so neither is given as a value.", "The highest energy at which Rb 4p holds most of the states is −10.23 eV, and the next band begins 3.00 eV above that.", "The remaining notes are on the crystal's structure and ground state.", "In r²SCAN+rVV10, a gap as narrow as this crystal's is often half the real one, or less."]}, "run_times": {"this_property": ["Our DFT code, r²SCAN+rVV10 single point with density of states (20 atoms, 4×4×4 k-mesh, 8×8×8 k-mesh for the density of states): 36 s on 16 vCPUs (Intel Xeon)."]}}